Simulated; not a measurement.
{"formula": "WS2", "space_group": "P6_3/mmc", "property": "point defect", "of": {"defect": "interstitial H"}, "method": {"name": "HSE06 supercell at one k-point, with the atoms relaxed from where r²SCAN+rVV10 left them after a search in PBEsol, and corrected for its size, with r²SCAN+rVV10's changes of energy in a larger supercell of 114 atoms", "program": "VASP 6.6.1, with our DFT code for the band gap and the permittivities, and pydefect 0.10.1 for the correction", "known_error": "This sort of defect wasn't checked systematically, but donors' levels deeper than 0.1 eV were 0.3 eV from measured ones on average, and anion vacancies' 0.5 eV; those tests had no larger supercell and no relaxation in the hybrid."}, "notes": ["Charges from +1 to −1 were calculated, in a supercell of 54 atoms whose images lie 9.5 Å apart. There, at one mean-value k-point, away from Γ, VASP relaxed 13 defect structures with PBEsol, and then, with r²SCAN+rVV10, the best at each charge that the defect held. A relaxation stops, often at its first step in the second functional, once it is predicted to gain under 4 meV more in the first or 8 meV in the second, and that gain is counted. One that runs out of steps may have up to 50 meV left. The size correction (after Kumagai and Oba) uses a static permittivity of 5.4 to 13.3 by axis.", "Only the nearest neighbours are listed, so longer bonds may be left out.", "The remaining notes are on the crystal's structure and ground state.", "The gap in r²SCAN+rVV10 is typically 20 to 30% too narrow, by our tests."], "caution": "Some of these results are doubtful; see the notes after them.", "structure": {"cell": {"a": 3.17, "c": 12.492}, "sites": [["W", "2c", "1/3", "2/3", 0.25], ["S", "4f", "1/3", "2/3", 0.6249]], "relaxed_in": "r²SCAN+rVV10", "starting_structure": "a measured one from the Crystallography Open Database"}, "values": {"host_band_gap_eV": 1.59, "stable_charges": [1, 0, -1], "transition_levels": [{"charges": "+1/0", "above_valence_band_eV": 1.08, "below_conduction_band_eV": 0.5}, {"charges": "0/-1", "above_valence_band_eV": 1.27, "below_conduction_band_eV": 0.32}], "capture_of_a_carrier": {"charge_before": 0, "captures": "hole", "zero_phonon_line_eV": 1.08, "relaxation_energy_eV": 0.72, "mean_phonon_energy_meV": 51, "huang_rhys_factor": 14.1, "classical_barrier_to_nonradiative_capture_eV": 0.05, "emission_peak_if_radiative_eV": null, "emission_width_at_300_K_eV": null}}, "ground_state": {"method": "r²SCAN+rVV10", "program": "our DFT code", "energy_above_hull_meV_per_atom": 0, "magnetic_order": "none"}, "notes_on_the_results": {"notes": ["VASP then relaxed the perfect cell and four of the defect's structures in HSE06, on the same lattice but without dispersion forces. The perfect cell's atoms moved by up to 0.02 Å, which gained 0.13 eV, and the defect's structures were given the same moves beforehand. The valence-band top is the perfect cell's highest level, moved by r²SCAN's step from its k-point to the true top. The gap of 1.59 eV is HSE06's by our DFT code on r²SCAN's structure, plus the 0.01 eV by which relaxing widened it at the cell's k-point. These values leave out spin–orbit coupling, which narrows the ground state's gap by 0.05 eV.", "With r²SCAN+rVV10, VASP also relaxed the states that are stable or nearly so in a larger supercell, of 114 atoms whose images lie 13.8 Å apart, and corrected them likewise. That changed their energies by +0.03 eV at +1, −0.01 eV at 0 and −0.03 eV at −1. HSE06 wasn't run in that cell, and its energies at those charges are given the same changes.", "As the Fermi level rises through the gap, the defect's charge goes from +1 to 0, then −1. (+1/0) lies 1.08 eV above the valence-band top and 0.50 eV below the conduction-band bottom. (0/−1) lies 1.27 eV above the valence-band top and 0.32 eV below the conduction-band bottom.", "Counting from the valence-band top, the study from r²SCAN+rVV10's energies, in HSE06's gap of 1.58 eV on r²SCAN's structure, has (+1/0) at 0.98 eV; (0/−1) at 1.18 eV.", "At a charge of +1, it has 1 S at 1.35 Å. At a charge of 0, with one unpaired electron and 65% of the atoms' spin on one W, it has 1 S at 1.41 Å. At a charge of −1, it has 1 S at 1.42 Å.", "The defect's own relaxation in HSE06 gained 0.01 eV at +1, 0.02 eV at 0 and 0.03 eV at −1.", "From H₂ gas at 1000 K and 1 bar, whatever else that would form, H⁺ costs 1.56 eV with the Fermi level at the valence-band top.", "At a charge of 0 the defect can capture a hole from the valence-band top, which frees 1.08 eV. The atoms then move, by 2.7 amu^½ Å in mass-weighted distance, and give 0.72 eV to phonons, so the emission peaks at 0.36 eV. By the forces that set off that motion, the phonons' mean energy is 51 meV, and so the Huang–Rhys factor is 14. That makes the band 0.45 eV wide at half its height in the cold, and 0.52 eV at 300 K. The two states' parabolas cross 0.05 eV up, which is the classical barrier to capture without light. Any error in HSE06's gap passes into these energies. Stiff modes rule the phonons' mean energy, so the Huang–Rhys factor is a lower bound. By these energies so much of what the capture frees goes to phonons that it would hardly give light, so its peak and width are only for information. In our one test, HSE06 put the emission of C in GaN 0.6 eV too low.", "The charge 0 is stable by only 0.09 eV, which is within this method's error, so it may not be stable at all."]}, "run_times": {"this_property": ["Our DFT code, r²SCAN single point, 2 runs (6 atoms): 5 s (98 k-points) and 5 s (432 k-points) on 4 vCPUs (AMD EPYC).", "Our DFT code, r²SCAN single point with band energies, 4 runs (6 atoms): from 4 s (98 k-points, bands at 7 k-points) to 5 s (98 k-points, bands at 21 k-points) on 4 vCPUs (AMD EPYC), summing to 18 s.", "Our DFT code, HSE06 single point with band energies (6 atoms, 243 k-points, bands at 4 k-points): 33 s on 16 vCPUs (AMD EPYC).", "Our DFT code, r²SCAN DFPT Γ-point phonons, permittivity and Born charges with their ground state (6 atoms, 243 k-points, 243-point k-mesh for the density and further k-points of its own for the field's response): 18 s on 16 vCPUs (AMD EPYC).", "pydefect, finite-size charge corrections, 25 runs: 2 to 4 s each on 4 vCPUs, summing to 61 s.", "Its runs, timed or not, include those on the perfect crystal, and the semilocal search for the defect's structures."]}}